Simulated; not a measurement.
{"formula": "K2PdSe10", "space_group": "Pbam", "property": "relaxed structure and ground state", "method": {"name": "r²SCAN+D3", "program": "dft", "in_general": "The crystal is relaxed with density functional theory in a plane-wave PAW code, using r²SCAN+D3, with spin. That is r²SCAN, a meta-GGA functional, with the D3(BJ) correction for dispersion forces. DFT starts from a learned potential's guess (PET-MAD or PET-OMat) where that lies near the starting structure, and from the starting structure too where the guess goes far. A few collinear magnetic orders are tried wherever a moment survives, and the relaxation keeps the starting symmetry unless such an order lowers it. All this is at 0 K, for perfectly ordered crystals, without zero-point energy, spin–orbit coupling or a Hubbard U. D3 adds an attraction between pairs of atoms, whose strength goes by their elements and their numbers of neighbours. It is used with Becke–Johnson damping and without its three-body term. D4 has one, but its pair terms differ too, since they depend on charges and have other fitted numbers. In the binding between layers, chains or molecules, that difference outweighed the triples in about half of 38 crystals that we compared. For some elements the pairs' strength can change abruptly with the number of neighbours, which put steps of up to 75 meV per atom in the energies of their measured crystals as we scaled the cells. Such steps turned up with Cr, Mn, Fe, Co, Ni, Ge, Mo, Tc, Ru, Pd, In, Sn, W, Re, Tl and Pb, though seldom with some of them."}, "notes": ["The dispersion term of r²SCAN+D3 can change abruptly with an atom's number of neighbours. As we scaled measured crystals' cells, this put steps of up to 2 meV per atom in the energies of some with Pd. We didn't check this crystal or its elements' references for such a step. One could make its cell and energy wrong."], "values": {"volume_Å3_per_atom": 29.03, "density_g_per_cm3": 4.29, "formation_energy_eV_per_atom": -0.45, "band_gap_eV": 1.03, "least_direct_gap_eV": 1.03, "magnetic_order": "none"}, "structure": {"cell": {"a": 8.327, "b": 16.494, "c": 10.99}, "sites": [["K", "4g", 0.2241, 0.1228, 0], ["K", "4h", 0.2431, 0.3872, 0.5], ["Pd", "4e", 0, 0, 0.2511], ["Se", "4g", 0.1435, 0.4087, 0], ["Se", "4h", 0.1762, 0.1783, 0.5], ["Se", "8i", 0.0341, 0.8537, 0.2309], ["Se", "8i", 0.1546, 0.6516, 0.3317], ["Se", "8i", 0.2009, 0.3241, 0.1675], ["Se", "8i", 0.209, 0.517, 0.2704]], "relaxed_in": "r²SCAN+D3", "starting_structure": "a measured one from the Crystallography Open Database", "before_relaxation": {"space_group": "Pbam", "cell": {"a": 8.293, "b": 16.432, "c": 10.987}, "sites": [["K", "4g", 0.2224, 0.1256, 0], ["K", "4h", 0.2329, 0.3881, 0.5], ["Pd", "4e", 0, 0, 0.2515], ["Se", "4g", 0.1464, 0.4106, 0], ["Se", "4h", 0.1729, 0.1763, 0.5], ["Se", "8i", 0.0353, 0.8535, 0.2322], ["Se", "8i", 0.1555, 0.6524, 0.3329], ["Se", "8i", 0.1992, 0.3249, 0.1666], ["Se", "8i", 0.2083, 0.5175, 0.2692]]}}, "measured": ["The calculation began from the structure of COD 8107492 (Kim, Zeitschrift für Kristallographie - New Crystal Structures, 2023, doi:10.1515/ncrs-2023-0081)."], "notes_on_the_results": {"notes": ["Relaxed K₂PdSe₁₀: space group Pbam, 52 atoms in the primitive cell, 29.03 Å³ per atom, 4.29 g/cm³", "Neighbours: K1 and K2 have 10 Se at 3.32 to 3.85 Å [2 more Se at 4.39 to 4.46 Å]. Pd has 4 Se (2 at 2.44 and 2 at 2.45 Å) [PdSe₄ square]. Se1, Se2, Se4 and Se5 have 2 Se at 2.36 to 2.37 Å (103 to 107° apart) and 2 K at 3.49 to 3.85 Å. Se3 and Se6 have 1 Se at 2.36 to 2.37 Å, 1 Pd at 2.44 to 2.45 Å (Se–Se–Pd 109 to 110°) and 2 K at 3.32 to 3.53 Å. The shortest K–Pd distance is 3.90 Å.", "DFT ends in this structure both from the starting structure and from a learned potential's guess.", "Formation energy: −0.450 eV per atom, from bcc K (space group Im-3m), fcc Pd (space group Fm-3m, ferromagnetic in r²SCAN+D3, unlike the real metal; the moments lower it by about 10 meV per atom) and trigonal Se (space group P3_121).", "Magnetism: no moments survive from a start with parallel spins.", "Band gap (r²SCAN+D3): 1.03 eV, direct, at Γ."]}, "run_times": {"this_calculation": ["The learned potential PET-MAD, first guess at the structure, which DFT may not use (52 atoms): 24 s on 4 vCPUs (AMD EPYC).", "r²SCAN+D3 single point, 3 runs (52 atoms): from 29 s (36 k-points) to 43 s (8 k-points, spin-polarised) on 16 vCPUs (AMD EPYC), summing to 1.7 min.", "r²SCAN+D3 relaxation, 2 runs (52 atoms): 34 s (4 k-points, 5 steps) and 42 s (8 k-points, 7 steps) on 16 vCPUs.", "r²SCAN+D3 single point with band energies, 2 runs (52 atoms, 8 k-points): 22 s (bands at 4 k-points) and 68 s (bands at 33 k-points) on 16 vCPUs (AMD EPYC).", "s-dftd3, D3 dispersion energies at several volumes (52 atoms): 2 s on 4 vCPUs (AMD EPYC).", "Together these used 74 vCPU-minutes."]}}